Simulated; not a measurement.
{"material": "V(110) on TiO₂-ended SrTiO₃(001) (cubic perovskite structure)", "family": "metal films on oxides and halides", "design": {"metal": "V(110)", "substrate": "SrTiO3(001):TiO2"}, "interface": "V(110) on TiO₂-ended SrTiO₃(001) (cubic perovskite structure)", "metal_structure": "bcc", "model": "A clean film on a clean face, at 0 K. It is strained to a common cell with at least six of its atoms to a layer, and never to a smaller one or a multiple of that, even where the two lattices match, so it usually meets the face at many different sites. The work of adhesion is the work to part them, or twice the metal's surface energy if that is less. The contact angle follows from it by the Young–Dupré equation.", "method": "r²SCAN+rVV10 with PAW at 450 eV, in the DFT code. The learned potential PET-MAD searched for the face's reconstruction and the film's placing, and DFT relaxed the lowest that it found, with the ceramic's lower half held and the film's outer layers rigid. There is no dipole correction. Each material's crystal and surface energy, and an insulator's band edges, were calculated once beforehand, and aren't among this design's timed runs.", "check_against_measurements": {"summary": "The work of adhesion was compared with published wetting, mostly read at second hand (Harding 1970, Ogino 1973, Li 1992, Gladkikh 2015, and others). Nearly all is of liquid drops, whose works were divided by 0.78, the median ratio of the liquids' measured tensions to the calculated surface energies. On 46 pairs, changes were 0.73 J/m² off, against 0.84 for predicting none, but changes of substrate alone were no better than predicting none, and Fe, Co and Ni on silica came out about 1 J/m² too low. So the least change is supported only for a change of metal. A single contact angle, fitted to all pairs, does better, at 0.60. Pairs that reacted in the laboratory were left out, though some are allowed here, such as Ti on MgO. The angle was not scored, and the height and the barrier are unchecked. Three pairs that were found later, on Y₂O₃ and BaTiO₃, were missed by 0.4 to 0.6 J/m², and leave those figures nearly as they are. Only 16 of the listed crystals were compared, so the rest are unchecked, as are films of Sb, Bi and compounds.", "properties": {"work of adhesion": {"bar": "missed, with an error in a change of 0.73 J/m² where at most 0.45 was allowed, and 73% of signs right where 80% were needed", "least_change_taken_as_resolved": "0.8 J/m²"}}, "failed": {"a work of adhesion's change between two substrates": "an error in a change of 0.68 J/m², against a bar of 0.45 and 0.60 for predicting no change"}}, "warnings": ["A barrier below about 1 eV may be no barrier at all, since r²SCAN's Fermi level stops near its own conduction edge, which lies up to 0.8 eV below HSE06's.", "There is no Hubbard U, and no spin unless the metal is a magnet, so electrons that pass to the oxide's cations are poorly described."], "caution": "Some of these results are doubtful; see the notes after them.", "work_of_adhesion_J_per_m2": 3.05, "work_to_part_J_per_m2": 3.05, "work_to_part_before_sides_relax_J_per_m2": 4.88, "work_to_part_by_PET_MAD_J_per_m2": 2.73, "given_back_as_sides_relax_J_per_m2": {"film": 0.27, "ceramic": 1.56}, "contact_angle_degrees": 88, "metal_surface_energy_J_per_m2": 2.92, "ceramic_surface_energy_mean_of_both_faces_J_per_m2": 1.43, "first_layer_above_highest_ceramic_atom_angstrom": 1.25, "first_layer_to_nearest_ceramic_atom": {"V–Sr": {"least_angstrom": 3.94, "mean_angstrom": 4.45, "film_atoms": 12, "film_atoms_near_the_least": 5, "near_means_within_angstrom": 0.35}, "V–O": {"least_angstrom": 1.98, "mean_angstrom": 2.08, "film_atoms": 12, "film_atoms_near_the_least": 12, "near_means_within_angstrom": 0.35}, "V–Ti": {"least_angstrom": 2.39, "mean_angstrom": 2.67, "film_atoms": 12, "film_atoms_near_the_least": 9, "near_means_within_angstrom": 0.35}}, "in_the_top_angstrom_of_a_cell_of_the_bare_face": "2 O and 1 Ti", "area_angstrom2": 75.9, "film_principal_strains": [0.0353, -0.0239], "angle_as_laid_between_film_shortest_in_plane_bond_and_face_shortest_repeat_degrees": 7.1, "k_mesh": [3, 3, 1], "electron_barrier_with_HSE06_edges_eV": -0.05, "ceramic_HSE06_gap_on_its_mesh_eV": 3.36, "barrier_range_over_the_middle_atoms_eV": 0.6, "barrier_definition": "The bulk's HSE06 conduction edge, lined up on the electrostatic potential at the slab's middle atoms, less the slab's r²SCAN+rVV10 Fermi level. The range is the span of those atoms' line-ups. That span is between single sites of a thin, relaxed slab, and isn't the mean's error. In 173 test designs the innermost atoms alone moved the mean by at most about 0.25 eV.", "bulk_HSE06_and_r2SCAN_edges_seconds_on_16_CPUs": 19, "structure_relaxed_by_PET_MAD": {"cell_angstrom": [[3.897, 7.794, 0.0], [-7.794, 3.897, 0.0], [0.0, 0.0, 29.24]], "elements": ["Sr", "Sr", "Sr", "Sr", "Sr", "O", "O", "O", "O", "O", "Ti", "Ti", "Ti", "Ti", "Ti", "O", "O", "O", "O", "O", "O", "O", "O", "O", "O", "Sr", "Sr", "Sr", "Sr", "Sr", "O", "O", "O", "O", "O", "Ti", "Ti", "Ti", "Ti", "Ti", "O", "O", "O", "O", "O", "O", "O", "O", "O", "O", "Sr", "Sr", "Sr", "Sr", "Sr", "O", "O", "O", "O", "O", "Ti", "Ti", "Ti", "Ti", "Ti", "O", "O", "O", "O", "O", "O", "O", "O", "O", "O", "V", "V", "V", "V", "V", "V", "V", "V", "V", "V", "V", "V", "V", "V", "V", "V", "V", "V", "V", "V", "V", "V", "V", "V", "V", "V", "V", "V", "V", "V", "V", "V", "V", "V", "V", "V", "V", "V", "V", "V", "V", "V", "V", "V", "V", "V", "V", "V"], "positions_angstrom": [[-3.896, 3.898, 5.688], [-3.896, 7.795, 5.688], [-7.793, 3.898, 5.688], [0.001, 3.898, 5.688], [0.001, 7.795, 5.688], [-1.949, 5.846, 5.5], [-1.949, 9.743, 5.5], [-5.846, 5.846, 5.5], [1.948, 5.846, 5.5], [-1.949, 1.948, 5.5], [-1.947, 5.846, 7.4], [-1.947, 9.743, 7.4], [-5.844, 5.846, 7.4], [1.95, 5.846, 7.4], [-1.947, 1.949, 7.4], [-3.897, 5.846, 7.446], [-3.897, 9.743, 7.446], [0.0, 1.949, 7.446], [0.0, 5.846, 7.446], [-3.897, 1.949, 7.446], [-1.947, 3.897, 7.447], [-1.947, 7.794, 7.447], [-5.844, 3.897, 7.447], [-5.844, 7.794, 7.447], [1.95, 7.794, 7.447], [-3.897, 3.897, 9.417], [-3.897, 7.794, 9.417], [0.0, 0.0, 9.417], [0.0, 3.897, 9.417], [0.0, 7.794, 9.417], [-1.949, 5.846, 9.417], [-1.949, 9.743, 9.417], [-5.846, 5.846, 9.417], [1.948, 5.846, 9.417], [-1.949, 1.948, 9.417], [-1.935, 5.848, 11.296], [-1.946, 9.735, 11.346], [-5.851, 5.861, 11.348], [1.946, 5.828, 11.333], [-1.974, 1.969, 11.324], [-3.879, 5.833, 11.441], [-3.893, 9.753, 11.481], [-0.01, 1.945, 11.422], [0.006, 5.865, 11.336], [-3.899, 1.942, 11.313], [-1.932, 3.915, 11.356], [-1.971, 7.784, 11.376], [-5.848, 3.894, 11.467], [1.964, 3.891, 11.301], [1.969, 7.792, 11.491], [-3.952, 3.953, 13.217], [-3.912, 7.784, 13.213], [-3.872, 11.757, 13.278], [-0.005, 3.844, 13.166], [0.027, 7.808, 13.147], [-1.783, 5.85, 13.418], [-1.768, 9.61, 13.398], [-5.853, 5.987, 13.368], [1.812, 5.582, 13.372], [-2.113, 2.131, 13.353], [-1.945, 5.829, 15.306], [-1.985, 9.816, 15.343], [-5.842, 5.83, 15.394], [2.014, 5.932, 15.265], [-1.987, 1.973, 15.273], [-3.842, 6.1, 15.377], [-3.886, 9.802, 15.274], [-0.077, 1.948, 15.29], [-0.028, 5.472, 15.977], [-3.79, 1.642, 16.066], [-2.33, 3.944, 15.852], [-1.906, 7.768, 15.979], [-5.617, 3.908, 15.285], [2.178, 3.906, 16.144], [1.712, 7.76, 15.106], [-3.715, 7.769, 17.108], [-1.841, 11.742, 17.342], [-3.956, 10.384, 17.396], [-6.36, 9.132, 17.525], [-2.157, 14.397, 17.767], [-4.209, 13.125, 17.308], [-6.43, 11.853, 17.152], [-8.806, 10.491, 17.504], [-4.764, 15.765, 17.337], [-6.918, 14.487, 17.538], [-1.226, 9.079, 17.511], [0.371, 13.074, 17.305], [-2.428, 7.217, 19.467], [-0.439, 11.111, 19.509], [-2.707, 9.804, 19.484], [-4.924, 8.524, 19.525], [-0.73, 13.686, 19.511], [-3.036, 12.387, 19.526], [-5.3, 11.125, 19.444], [-7.562, 9.86, 19.561], [-3.404, 15.062, 19.563], [-5.607, 13.715, 19.481], [-7.881, 12.417, 19.493], [-5.943, 16.35, 19.482], [-3.673, 7.875, 21.636], [-1.725, 11.772, 21.636], [-3.998, 10.473, 21.636], [-6.271, 9.174, 21.636], [-2.05, 14.37, 21.636], [-4.323, 13.071, 21.636], [-6.596, 11.772, 21.636], [-8.869, 10.473, 21.636], [-4.648, 15.669, 21.636], [-6.921, 14.37, 21.636], [-1.4, 9.174, 21.636], [0.549, 13.071, 21.636], [-2.374, 7.225, 23.74], [-0.426, 11.122, 23.74], [-2.699, 9.823, 23.74], [-4.972, 8.524, 23.74], [-0.75, 13.72, 23.74], [-3.024, 12.421, 23.74], [-5.297, 11.122, 23.74], [-7.57, 9.823, 23.74], [-3.348, 15.019, 23.74], [-5.622, 13.72, 23.74], [-7.895, 12.421, 23.74], [-5.946, 16.318, 23.74]]}, "structure_relaxed_by_DFT": {"cell_angstrom": [[3.897, 7.794, 0.0], [-7.794, 3.897, 0.0], [0.0, 0.0, 29.24]], "elements": ["Sr", "Sr", "Sr", "Sr", "Sr", "O", "O", "O", "O", "O", "Ti", "Ti", "Ti", "Ti", "Ti", "O", "O", "O", "O", "O", "O", "O", "O", "O", "O", "Sr", "Sr", "Sr", "Sr", "Sr", "O", "O", "O", "O", "O", "Ti", "Ti", "Ti", "Ti", "Ti", "O", "O", "O", "O", "O", "O", "O", "O", "O", "O", "Sr", "Sr", "Sr", "Sr", "Sr", "O", "O", "O", "O", "O", "Ti", "Ti", "Ti", "Ti", "Ti", "O", "O", "O", "O", "O", "O", "O", "O", "O", "O", "V", "V", "V", "V", "V", "V", "V", "V", "V", "V", "V", "V", "V", "V", "V", "V", "V", "V", "V", "V", "V", "V", "V", "V", "V", "V", "V", "V", "V", "V", "V", "V", "V", "V", "V", "V", "V", "V", "V", "V", "V", "V", "V", "V", "V", "V", "V", "V"], "positions_angstrom": [[-3.896, 3.898, 5.688], [-3.896, 7.795, 5.688], [-7.793, 3.898, 5.688], [0.001, 3.898, 5.688], [0.001, 7.795, 5.688], [-1.949, 5.846, 5.5], [-1.949, 9.743, 5.5], [-5.846, 5.846, 5.5], [1.948, 5.846, 5.5], [-1.949, 1.948, 5.5], [-1.947, 5.846, 7.4], [-1.947, 9.743, 7.4], [-5.844, 5.846, 7.4], [1.95, 5.846, 7.4], [-1.947, 1.949, 7.4], [-3.897, 5.846, 7.446], [-3.897, 9.743, 7.446], [0.0, 1.949, 7.446], [0.0, 5.846, 7.446], [-3.897, 1.949, 7.446], [-1.947, 3.897, 7.447], [-1.947, 7.794, 7.447], [-5.844, 3.897, 7.447], [-5.844, 7.794, 7.447], [1.95, 7.794, 7.447], [-3.897, 3.897, 9.417], [-3.897, 7.794, 9.417], [0.0, 0.0, 9.417], [0.0, 3.897, 9.417], [0.0, 7.794, 9.417], [-1.949, 5.846, 9.417], [-1.949, 9.743, 9.417], [-5.846, 5.846, 9.417], [1.948, 5.846, 9.417], [-1.949, 1.948, 9.417], [-1.932, 5.846, 11.291], [-1.942, 9.74, 11.345], [-5.846, 5.859, 11.34], [1.95, 5.831, 11.333], [-1.967, 1.964, 11.319], [-3.885, 5.837, 11.436], [-3.897, 9.753, 11.479], [-0.015, 1.946, 11.423], [0.002, 5.865, 11.33], [-3.9, 1.944, 11.308], [-1.939, 3.919, 11.352], [-1.973, 7.784, 11.378], [-5.852, 3.898, 11.462], [1.956, 3.889, 11.296], [1.96, 7.793, 11.486], [-3.947, 3.954, 13.216], [-3.912, 7.788, 13.201], [-3.881, 11.749, 13.296], [-0.009, 3.848, 13.155], [0.027, 7.801, 13.141], [-1.784, 5.845, 13.41], [-1.771, 9.626, 13.382], [-5.852, 5.992, 13.367], [1.809, 5.594, 13.36], [-2.109, 2.128, 13.339], [-1.954, 5.841, 15.299], [-1.997, 9.782, 15.328], [-5.808, 5.854, 15.359], [1.977, 5.892, 15.27], [-2.004, 1.98, 15.25], [-3.838, 6.104, 15.366], [-3.897, 9.766, 15.304], [-0.081, 1.958, 15.299], [-0.032, 5.471, 15.951], [-3.791, 1.657, 16.049], [-2.321, 3.937, 15.789], [-1.886, 7.79, 15.943], [-5.647, 3.908, 15.277], [2.163, 3.906, 16.131], [1.755, 7.758, 15.105], [-3.711, 7.794, 17.138], [-1.846, 11.733, 17.294], [-3.957, 10.384, 17.362], [-6.372, 9.171, 17.514], [-2.17, 14.4, 17.723], [-4.185, 13.148, 17.241], [-6.429, 11.838, 17.134], [-8.815, 10.518, 17.495], [-4.777, 15.776, 17.316], [-6.903, 14.505, 17.507], [-1.2, 9.091, 17.496], [0.37, 13.103, 17.323], [-2.42, 7.227, 19.438], [-0.44, 11.14, 19.459], [-2.698, 9.81, 19.455], [-4.924, 8.532, 19.502], [-0.754, 13.7, 19.488], [-3.04, 12.376, 19.488], [-5.271, 11.14, 19.397], [-7.547, 9.864, 19.529], [-3.403, 15.063, 19.531], [-5.604, 13.73, 19.438], [-7.852, 12.418, 19.46], [-5.964, 16.364, 19.442], [-3.665, 7.875, 21.516], [-1.716, 11.772, 21.516], [-3.99, 10.473, 21.516], [-6.263, 9.174, 21.516], [-2.041, 14.37, 21.516], [-4.315, 13.071, 21.516], [-6.588, 11.772, 21.516], [-8.861, 10.473, 21.516], [-4.639, 15.669, 21.516], [-6.913, 14.37, 21.516], [-1.392, 9.174, 21.516], [0.557, 13.071, 21.516], [-2.366, 7.225, 23.62], [-0.418, 11.122, 23.62], [-2.691, 9.823, 23.62], [-4.964, 8.524, 23.62], [-0.742, 13.72, 23.62], [-3.016, 12.421, 23.62], [-5.289, 11.122, 23.62], [-7.562, 9.823, 23.62], [-3.34, 15.019, 23.62], [-5.614, 13.72, 23.62], [-7.887, 12.421, 23.62], [-5.938, 16.318, 23.62]]}, "notes_on_the_results": {"known_limit": "The size of a negative barrier is unsure. Such a value says only that this method finds no barrier, with r²SCAN+rVV10's Fermi level above even HSE06's bulk conduction edge. Electrons can then enter the ceramic and bend its bands over 1 to 3 nm, so the value depends on the depth at which it's read, which here is the middle of a thin slab. On TiO₂ and titanates, and less so on NaTaO₃ and WO₃, a negative value may come more from the line-up than from bending, as it depends on which atoms place the edge. Which atoms place the edge correctly wasn't established.", "warnings": ["The ceramic's top, from which the height is taken, is at its highest O, and 0.88 Å above the bare face's. Of the atoms in its outer 1 Å, 6 of 10 O have risen by 0.12 to 0.88 Å, 4 of 5 Ti have risen by 0.12 to 0.20 Å and 1 of 10 O has sunk by 0.13 Å. The rest have kept their heights within 0.1 Å.", "The ceramic itself would cleave for less than the work of adhesion, at 2.85 J/m²."]}, "run_times": ["search of a film's placings with PET-MAD (123 atoms): 169 s on 16 vCPUs (AMD EPYC).", "r²SCAN+rVV10 relaxation of a slab, 5 runs (48 to 123 atoms): 56 to 605 s each on 16 vCPUs (AMD EPYC, Intel Xeon).", "r²SCAN+rVV10 levels of a slab (123 atoms): 105 s on 16 vCPUs (AMD EPYC)."]}